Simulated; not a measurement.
{"formula": "TaTc", "space_group": "Pm-3m", "property": "Seebeck coefficient against doping and temperature", "of": {"carriers": "electrons"}, "method": {"name": "Boltzmann equation at a constant relaxation time, on HSE06's bands with spin–orbit coupling, as our own script fitted them to its levels and r²SCAN's", "program": "The DFT code and BoltzTraP2 26.3.1", "known_error": "In our tests on five undoped semimetals at 300 K, it had the wrong sign in two, and missed the measured coefficients by 8 to 79 μV/K, while it gave another, Fe₂VAl, a false gap of about 1 eV. In later tests with the DFT code on ScAs and WSi₂, whose bands overlap by over 1 eV, it had the right signs, and missed their small coefficients by up to 7 μV/K. Our only test on a doped crystal whose bands overlap by over 0.1 eV in r²SCAN was Cu₃SbSe₄, which is really a semiconductor, and there it missed measured coefficients by up to 370 μV/K."}, "notes": ["Each mass is that of one parabolic band with as many electrons and the same conductivity or Seebeck coefficient. Those are of the electrons alone, and count the undoped crystal's own among them.", "While one sign of carrier conducts, the coefficient depends on how the relaxation time changes with energy, and not on its length. The second set of values has scattering in proportion to the density of states, which in doped crystals missed measurements by more, nearly always falling short, and sometimes had the wrong sign. Among undoped semimetals it had the measured sign in CoSi, NbP, NbAs, TaAs and ScAs, but on r²SCAN's bands not in Fe₂VAl.", "Doping only moves the Fermi level in the static crystal's bands, which is crude at 10²¹ per cm³. Phonon drag and polarons are left out, and whether the crystal can be so doped or so heated isn't calculated."], "caution": "Some of these results are doubtful; see the notes after them.", "structure": {"cell": {"a": 3.171}, "sites": [["Ta", "1a", 0, 0, 0], ["Tc", "1b", 0.5, 0.5, 0.5]], "relaxed_in": "r²SCAN", "starting_structure": "a measured one from the Crystallography Open Database"}, "values": {"net_doping_per_cm3": [1e+18, 1e+19, 1e+20, 1e+21], "seebeck_coefficient_microvolt_per_K": {"300 K": [4, 4, 4, 4], "600 K": [8, 8, 8, 7], "900 K": [10, 10, 10, 10]}, "seebeck_coefficient_with_scattering_by_density_of_states_microvolt_per_K": {"300 K": [5, 5, 5, 4], "600 K": [8, 8, 8, 8], "900 K": [9, 9, 9, 10]}, "conductivity_over_relaxation_time_1e18_per_ohm_m_s": {"300 K": [530, 530, 530, 500], "600 K": [530, 530, 530, 500], "900 K": [530, 530, 530, 510]}, "undoped_seebeck_coefficient_microvolt_per_K": {"300 K": 4, "600 K": 8, "900 K": 10}, "undoped_seebeck_coefficient_with_scattering_by_density_of_states_microvolt_per_K": {"300 K": 5, "600 K": 8, "900 K": 9}, "undoped_conductivity_over_relaxation_time_1e18_per_ohm_m_s": {"300 K": 530, "600 K": 530, "900 K": 530}, "undoped_carriers_of_each_sign_per_cm3": {"300 K": 3.1e+21, "600 K": 3.1e+21, "900 K": 3.1e+21}, "fermi_level_above_the_conduction_band_bottom_eV": {"300 K": [0.77, 0.77, 0.78, 0.86], "600 K": [0.77, 0.77, 0.78, 0.86], "900 K": [0.77, 0.77, 0.78, 0.86]}, "conductivity_mass_in_electron_masses": {"300 K": [0.38, 0.38, 0.38, 0.4], "600 K": [0.38, 0.38, 0.38, 0.4], "900 K": [0.38, 0.38, 0.38, 0.4]}, "seebeck_mass_in_electron_masses": {"300 K": [0.49, 0.49, 0.48, 0.48], "600 K": [0.49, 0.49, 0.49, 0.5], "900 K": [0.5, 0.5, 0.5, 0.51]}, "overlap_of_these_bands_eV": 2.14}, "ground_state": {"method": "r²SCAN", "program": "dft", "energy_above_hull_meV_per_atom": 0, "magnetic_order": "none"}, "notes_on_the_results": {"notes": ["The bands are r²SCAN's, corrected by a fit to HSE06's own levels at 87 k-points. Near the edges the fit misses a point that is left out of it by about 7 meV, on average.", "The bands have an overlap of 2.14 eV, against an overlap of 2.16 eV in r²SCAN with spin–orbit coupling. A narrow gap or an overlap can change much with the method, and these results with it.", "Within 0.3 eV of their bottom, the conduction bands have minima at a point near k = (0.5, 0.06, 0.05) (12 valleys). Here k is in the reciprocal axes of the conventional cell. Near the conduction band's bottom the fit misses one of HSE06's own levels by 25 meV, so a valley there may be only the fit's, and the electrons' masses and coefficients may be well off. Valleys with a barrier of under 15 meV between them count as one.", "BoltzTraP2 interpolated the bands from 775 k-points that symmetry leaves distinct, and misses further points in and around the overlap by about 4 meV.", "If the real crystal has a gap, even HSE06 may leave it too narrow or closed, since the structure was relaxed without one, which can move the bonds that set it.", "The undoped crystal's own electrons and holes change the coefficient by 10 μV/K or more up to 10²¹ per cm³ at 300 K, up to 10²¹ at 600 K and up to 10²¹ at 900 K, and the second set's often at heavier doping and lower temperature too. Those values, of which some even have their sign reversed, hang on the overlap, and on giving electrons and holes the same relaxation time.", "The undoped values hang on the overlap, and the coefficient above all on the assumption that electrons and holes have the same relaxation time.", "No doping that was calculated gives the coefficient the carriers' own sign, so they have no power factor."]}, "run_times": {"this_property": ["r²SCAN+SOC single point with band energies, 8 runs (2 atoms, 1,458 k-points): from 5 s (bands at 12 k-points) to 13 s (bands at 252 k-points) on 4 vCPUs (AMD EPYC), summing to 71 s.", "Gaussian-process model of a hybrid's correction to the bands, 4 runs: 2 s each on 4 vCPUs (AMD EPYC), summing to 8 s.", "HSE06+SOC single point with band energies, 3 runs (2 atoms, 256 k-points, light settings): from 9 s (bands at 20 k-points) to 23 s (bands at 28 k-points) on 16 vCPUs (AMD EPYC), summing to 49 s.", "BoltzTraP2, band interpolation and Boltzmann transport (2 atoms, 7 bands, 775 irreducible k-points): 77 s on 4 vCPUs (AMD EPYC).", "BoltzTraP2, band interpolation and search for valleys (2 atoms, 7 bands, 775 irreducible k-points): 67 s on 4 vCPUs (AMD EPYC).", "Together these used 28 vCPU-minutes."]}}